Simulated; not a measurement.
{"step": "CH3N(C)CHCHO* → CH3N(C)CHCO* + H*", "face": "Co(0001)", "about": "Part of a network of reactions for the thermal atomic layer deposition of Co on itself. The slab was cut from the crystal at rev-vdW-DF2's lattice (a = 2.478, c = 4.003 Å), and is 6.0 Å thick, with its lowest 50% of atoms held. It's a magnet in rev-vdW-DF2, with up to 1.7 μB on an atom, and the learned potentials that proposed its structures take no spin. In rev-vdW-DF2's tests of this slab with Cl, CO and an adatom, a finer k-mesh than the energies' moved an energy of adsorption by up to 0.02 eV (1.2%), a wider cell (where the site was the same) by 0.01 eV (0.7%), and more held layers by 0.02 eV (0.9%), where the percentages are of those energies' mean size. r²SCAN+rVV10 makes the clean slab a stronger magnet than rev-vdW-DF2 does (1.80 μB an atom against 1.67), and can stand apart on it: counted from CH₄ and H₂, it puts a C atom 0.67 eV higher, against at most 0.13 on the pure metals without spin.", "method": "Plane-wave PAW DFT in our DFT code. rev-vdW-DF2 made the structures and vibrations, from starts that learned potentials proposed, and r²SCAN+rVV10, optB88-vdW and RPBE are single points on those structures. optB88-vdW is close kin to rev-vdW-DF2, so their agreement shows little, and RPBE has no dispersion, so it binds large fragments too weakly. A star marks what is adsorbed. Each fragment is alone in its cell on a clean face, where a film that grows is crowded and rough. Energies are electronic, with no zero-point energy unless they say so. The slab is Co64, with its lowest 32 atoms held, in a cell of 0.85 nm² by 22.5 Å, with a dipole correction. Its k-mesh is 2×2 shifted for structures and 3×3 shifted for energies, which are extrapolated from a Gaussian smearing of 0.2 eV. Each energy had a search for lower electronic states. rev-vdW-DF2's also tested for a magnet, and the other methods have spin only where it found one. Wavenumbers are with the slab held still, so by the reduced mass the stretch of a bond to one of its atoms is too low, by up to about half where that atom is much the lighter. Reactants and products are each at their lowest found, and apart, from runs that aren't among those timed here. Atoms count as bonded within 1.22 times the sum of their covalent radii plus 0.1 Å, and hollows of different stacking aren't told apart.", "search": "The learned potential PET-MAD began 18 scans and 40 guesses with the bonds half made, and refined the lowest, which it also tried at 24 other places. Another learned potential climbed from 32 copies of the lowest tops. DFT tried 2 of the lowest paths, and a lower one may exist. Moves between sites and conformers are taken to be faster than the step. One calculator jumped between all these structures, which is the likely cause of any warning on its trajectory's energy.", "known_errors": ["Against 15 barriers of small molecules on Ru, Rh, Ir and NiAl, derived from measurements (three are those of functionals that match molecular beams, one of them RPBE), the mean absolute error was 0.41 eV (46% of the mean size) in rev-vdW-DF2, 0.50 (55%) in r²SCAN+rVV10, 0.35 (39%) in optB88-vdW and 0.16 (18%) in RPBE. On average rev-vdW-DF2 put the 7 from the gas 0.56 eV (77%) too low, the 5 splittings on the surface 0.29 eV (31%) too low and the 3 recombinations 0.28 eV (22%) too high. In rev-vdW-DF2, 29 differences between them of over 0.2 eV (0.87 on average) were 58% off, and 86% had the right sign. So rev-vdW-DF2 missed our pass mark (0.2 eV and 25%, with differences under 50% off and 85% right in sign). RPBE met it. Trends between faces are barely tested. No measured case had a halogen, a precursor or a large ligand, or was on Mo or a silicide.", "A random 162 steps were searched again on PET-MAD alone, about three times as hard and from another seed. In rev-vdW-DF2 its top was over 0.1 eV lower (about 14% of a typical barrier) in 24, and that much higher in 11. Only 10 of the lower ones were converged saddles that lead to the products, and those were at most 0.5 eV lower.", "As a test of the program alone, VASP made r²SCAN+rVV10 single points on the same structures for 1099 steps of smaller fragments without spin. Its barriers differed from our DFT code's by a mean 0.004 eV (0.6% of their mean size), and by at most 0.03."], "outcome": "The top is a saddle that was converged on DFT's forces, with a negative curvature along its mode. DFT relaxations from its two sides gave the structures before and after it. Those could stop at 0.05 eV/Å, so either may be a shelf and no true minimum.", "top_above_the_reactants_eV": {"rev-vdW-DF2": 0.58, "r²SCAN+rVV10": 0.77, "optB88-vdW": 0.75, "RPBE": 0.94, "range": "0.36 eV, 47% of their mean size (0.19 eV without RPBE)"}, "reaction_energy_eV": {"rev-vdW-DF2": -0.15, "r²SCAN+rVV10": -0.31, "optB88-vdW": -0.02, "RPBE": -0.05, "range": "0.29 eV, 219% of their mean size (0.29 eV without RPBE)", "signs": "too near zero to tell"}, "rates": {"about": "By transition-state theory, at kT/h over the highest in free energy of the top and the two sides, with no tunnelling, diffusion or count of equivalent paths. Where two fragments meet, a constant is per site, and is to be multiplied by both coverages. The adsorbate's atoms vibrate harmonically on a rigid slab, with imaginary modes and those under 50 cm⁻¹ raised to that, which understates the entropy of what is loosely bound.", "°C": [200, 300, 400], "forward": {"rev-vdW-DF2_zero_point_change_to_the_top_eV": -0.2, "rev-vdW-DF2_prefactor_over_the_top_at_300_°C_per_s": "1.3e+12", "log10_rate_constant_per_s": {"rev-vdW-DF2": [8.0, 8.8, 9.4], "r²SCAN+rVV10": [6.0, 7.1, 7.9], "optB88-vdW": [6.1, 7.2, 8.0], "RPBE": [4.2, 5.6, 6.6], "range": [3.8, 3.2, 2.8], "range_without_RPBE": [2.0, 1.7, 1.5]}}, "backward": {"rev-vdW-DF2_zero_point_change_to_the_top_eV": -0.04, "rev-vdW-DF2_prefactor_over_the_top_at_300_°C_per_s": "1.7e+12", "log10_rate_constant_per_s": {"rev-vdW-DF2": [4.9, 6.2, 7.1], "r²SCAN+rVV10": [1.1, 3.1, 4.5], "optB88-vdW": [4.3, 5.7, 6.7], "RPBE": [2.0, 3.9, 5.1], "range": [3.8, 3.1, 2.6], "range_without_RPBE": [3.8, 3.1, 2.6]}}}, "in_rev-vdW-DF2": {"apart": {"CH3N(C)CHCHO*": "C to 3 Co; O to 3 Co", "CH3N(C)CHCO*": "C to 3 Co (×2); O to 2 Co", "H*": "H to 3 Co"}, "along_the_path": {"before": {"eV_against_the_top_on_the_structures_mesh": -0.23, "parting_C9–H10_Å": 1.17, "bonded": "C to 3 Co; N to 1 Co; C to 1 Co; C to 2 Co; H to 1 Co; O to 1 Co"}, "top": {"eV_against_the_top_on_the_structures_mesh": 0.0, "parting_C9–H10_Å": 1.6, "bonded": "C to 3 Co (×2); N to 1 Co; C to 1 Co; H to 1 Co; O to 1 Co"}, "after": {"eV_against_the_top_on_the_structures_mesh": -0.47, "parting_C9–H10_Å": 2.67, "bonded": "C to 3 Co (×2); N to 1 Co; C to 1 Co; H to 3 Co; O to 1 Co"}}, "at_the_top": {"bonds_to_the_slab_Å": {"C1–Co(s)": [1.84, 1.86, 1.91], "N2–Co(s)": [2.13], "C7–Co(s)": [2.07], "C9–Co(s)": [1.95, 2.14, 2.33], "H10–Co(s)": [1.54], "O11–Co(s)": [1.98]}, "own_bonds_Å": {"C1–N2": 1.38, "N2–C3": 1.47, "N2–C7": 1.46, "C7–C9": 1.44, "C9–O11": 1.3}, "bader_charge_e": -1.15, "bader_charges_e": {"C1": -0.09, "N2": -1.06, "C3": 0.31, "C7": 0.16, "C9": 0.49, "O11": -1.06}, "work_function_eV": {"clean": 5.21, "with_it": 4.42}, "d_band_centre_of_the_bonded_atoms_when_clean_eV": -1.39, "moment_of_the_cell_μB": {"clean": 106.89, "with_it": 103.61}, "largest_move_of_a_slab_atom_Å": 0.11, "wavenumbers_cm-1": "765i 114 150 162 180 237 276 288 322 404 440 467 526 561 582 622 776 877 998 1070 1092 1145 1209 1263 1330 1392 1422 1440 1753 2935 3009 3011 3041", "structure_Å": "C1 0.00 0.00 1.17; N2 -1.07 -0.26 2.01; C3 -0.96 -1.18 3.15; H4 -0.74 -0.60 4.06; H5 -0.16 -1.89 2.95; H6 -1.91 -1.71 3.28; C7 -2.13 0.74 2.02; H8 -2.03 1.51 2.80; C9 -3.45 0.35 1.60; H10 -3.60 -1.24 1.53; O11 -4.53 0.97 1.99; Co(s) -1.20 -0.87 -0.03; Co(s) 1.31 -0.80 0.11; Co(s) 0.07 1.43 0.01; Co(s) -2.38 1.38 0.07; Co(s) -3.67 -0.81 0.05; Co(s) -4.92 1.37 0.10"}}, "run_times": ["a search for a fragment's poses with the learned potential PET-MAD (75 atoms): 868 s on 16 vCPUs (AMD EPYC).", "a search for a step's saddles with the learned potential PET-MAD (75 atoms): 1,051 s on 16 vCPUs (AMD EPYC).", "rev-vdW-DF2 search for a saddle and its ends in our DFT code, with the learned potential PET-MAD choosing the steps, 2 runs (75 atoms): 543 to 705 s each on 16 vCPUs (AMD EPYC, Intel Xeon).", "rev-vdW-DF2 relaxation of a slab in our DFT code (64 atoms): 82 s on 16 vCPUs (Intel Xeon).", "rev-vdW-DF2 single point on a slab in our DFT code, with a search for lower electronic states, 3 runs (64 to 75 atoms): 138 to 315 s each on 16 vCPUs (Intel Xeon).", "r²SCAN+rVV10 single point on a slab in our DFT code, with a search for lower electronic states, 2 runs (64 to 75 atoms): 241 to 604 s each on 16 vCPUs (AMD EPYC, Intel Xeon).", "optB88-vdW single point on a slab in our DFT code, with a search for lower electronic states, 2 runs (64 to 75 atoms): 205 to 277 s each on 16 vCPUs (Intel Xeon).", "RPBE single point on a slab in our DFT code, with a search for lower electronic states, 2 runs (64 to 75 atoms): 124 to 577 s each on 16 vCPUs (AMD EPYC, Intel Xeon).", "searches for saddles and their ends with a learned potential, and not DFT (75 atoms): 14 s on one shared H100.", "rev-vdW-DF2 force constants of an adsorbate by finite differences in our DFT code, 2 runs (75 atoms): 995 to 1,738 s each on 16 vCPUs (Intel Xeon)."]}